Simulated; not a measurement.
{"formula": "Ba2Au5Ga2", "space_group": "P4/mmm", "property": "plasma frequency and Fermi velocity", "method": {"name": "r²SCAN", "program": "The DFT code and BoltzTraP2 26.3.1", "known_error": "In our tests on 28 metals, its plasma frequencies missed the measured ones by 13% in the median and were mostly too high, most of all in the magnets Fe and FeSn, at 1.7 and 2.6 times the measured."}, "notes": ["BoltzTraP2 interpolated the bands from 605 irreducible k-points. The sums over the Fermi surface are at 300 K, without spin–orbit coupling. The plasma frequency is Drude's, unscreened. All electrons are taken to have one mean free path λ, which isn't calculated. Correlations that make electrons heavier are left out."], "structure": {"cell": {"a": 4.978, "c": 8.89}, "sites": [["Ba", "1a", 0, 0, 0], ["Ba", "1b", 0, 0, 0.5], ["Au", "1c", 0.5, 0.5, 0], ["Au", "4i", 0, 0.5, 0.2462], ["Ga", "2h", 0.5, 0.5, 0.3215]], "relaxed_in": "r²SCAN", "starting_structure": "a calculated one from the Alexandria database"}, "values": {"plasma_frequency_eV": 5.07, "rms_fermi_velocity_1e5_m_per_s": 8.84, "resistivity_times_mean_free_path_1e-16_ohm_m2": 17.9, "lowest_plasma_frequency_eV": 5.03, "highest_plasma_frequency_eV": 5.14, "resistivity_times_mean_free_path_along_best_axis_1e-16_ohm_m2": 17.7, "resistivity_times_mean_free_path_along_worst_axis_1e-16_ohm_m2": 18.2}, "ground_state": {"method": "r²SCAN", "program": "dft", "energy_above_hull_meV_per_atom": 108, "magnetic_order": "none"}, "notes_on_the_results": {"notes": ["The plasma frequency is 5.03 eV in the ab plane and 5.14 along c, with a root mean square of 5.07. On their own k-mesh, these sums have 0.31 states per eV and atom at the Fermi level.", "The resistivity times λ is 17.7 × 10⁻¹⁶ Ω m² in the ab plane and 18.2 along c, with a harmonic mean of 17.9."]}, "run_times": {"this_property": ["r²SCAN single point with band energies (9 atoms, 192 k-points, bands at 50 k-points): 13 s on 4 vCPUs (AMD EPYC).", "r²SCAN single point with band energies, 6 runs (9 atoms, 192 k-points): from 14 s (bands at 105 k-points) to 35 s (bands at 320 k-points) on 16 vCPUs, summing to 2.4 min.", "BoltzTraP2, band interpolation and Boltzmann transport, 4 runs (9 atoms, 5 bands): from 10 s (50 irreducible k-points) to 14 s (605 irreducible k-points) on 4 vCPUs (AMD EPYC), summing to 49 s.", "Together these used 42 vCPU-minutes."]}}